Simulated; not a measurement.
{"formula": "Ba12Au6N", "space_group": "R-3", "property": "relaxed structure and formation energy", "method": {"name": "r²SCAN", "program": "dft", "known_error": "On alloys and other crystals with few anions or none in our tests, it missed measured formation enthalpies by 0.05 eV per atom and volumes by 1.5% on average. Its competing phases and elements may have used any of our builds. Put on one zero, their energies agreed within 0.13 meV per atom in nine of ten, but about one magnetic run in fifty ended in another state."}, "notes": ["A learned potential took the relaxation's first steps, and DFT finished it. No distortion of lower symmetry was looked for, except any that an order of spins or orbitals brings, so the crystal may be unstable against one.", "The values with spin–orbit coupling rest on a further run, with no atom moved. All the others leave it out.", "The hull is built from a list of measured and predicted phases of these elements, in the same method. Most of those were relaxed by a learned potential and then loosely by DFT, which in a few left the potential's cell as it was.", "In our tests the cohesive energies of 22 transition metals missed by 0.4 eV per atom on average, and a compound carries its elements' errors in proportion.", "The states at the Fermi level are averaged over about 0.1 eV.", "A label such as Ba1 counts that element's sites, in the structure's order.", "The formation energy is relative to bcc Ba, fcc Au and N₂ molecules.", "Our list of phases has no other structure of this formula, so none was compared."], "structure": {"cell": {"a": 14.13, "c": 13.55}, "sites": [["Ba", "18f", 0.0297, 0.2207, 0.3978], ["Ba", "18f", 0.0439, 0.185, 0.8886], ["Au", "18f", 0.0528, 0.2725, 0.6482], ["N", "3a", 0, 0, 0]], "relaxed_in": "r²SCAN", "before_relaxation": {"source": "a calculated one from the Alexandria database", "space_group": "R-3", "cell": {"a": 14.316, "c": 13.641}, "sites": [["Ba", "18f", 0.0296, 0.2189, 0.3963], ["Ba", "18f", 0.0426, 0.1847, 0.8875], ["Au", "18f", 0.0521, 0.2728, 0.6478], ["N", "3a", 0, 0, 0]]}}, "values": {"formation_energy_eV_per_atom": -0.594, "energy_above_hull_meV_per_atom": 23, "cohesive_energy_eV_per_atom": 3.21, "band_gap_eV": 0.0, "states_at_fermi_level_per_eV_per_atom": 0.66, "unenhanced_sommerfeld_coefficient_mJ_per_K2_per_mol_of_atoms": 1.56, "density_g_per_cm3": 6.05, "volume_Å3_per_atom": 41.1, "magnetic_order": "none", "formation_energy_with_spin_orbit_eV_per_atom": -0.593, "band_gap_with_spin_orbit_eV": 0.0, "states_at_fermi_level_with_spin_orbit_per_eV_per_atom": 0.66, "dimensions_of_bonding": 3, "is_polar": false, "nearest_neighbours_Å": {"Ba–N": 2.81, "Ba–Au": 3.17}, "neighbours": {"Ba1": "4 Au at 3.17 to 3.49 Å and 3 Ba (1 at 3.98 and 2 at 4.03 Å)", "Ba2": "1 N at 2.81 Å and 3 Au (1 at 3.37, 1 at 3.46 and 1 at 3.62 Å)", "Au": "7 Ba at 3.17 to 3.62 Å", "N": "6 Ba at 2.81 Å [NBa₆ octahedron, angles 86 to 94°]"}, "shortest_distances_of_other_pairs_Å": {"Ba–Ba": 3.83}, "lowest_mixture_of_other_formulas": [{"formula": "Ba3Au2", "space_group": "R-3", "share_of_atoms": 0.526, "formation_energy_eV_per_atom": -0.657, "structure_is_from": "the Materials Project"}, {"formula": "Ba2Au", "space_group": "Fd-3m", "share_of_atoms": 0.316, "formation_energy_eV_per_atom": -0.562, "structure_is_from": "Alexandria"}, {"formula": "Ba2N", "space_group": "R-3m", "share_of_atoms": 0.158, "formation_energy_eV_per_atom": -0.59, "structure_is_from": "the Materials Project"}], "energy_above_that_mixture_meV_per_atom": 23}, "notes_on_the_results": {"notes": ["No lower state came from starting with parallel spins. The relaxation ended with a net 0.41 μB in its cell of 19 atoms, which counts as only a trace, so the final run had no spin."]}, "run_times": {"relaxation_and_ground_state": ["The learned potential PET-MAD, first guess at the structure, which DFT may not use (19 atoms): 13 s on 4 vCPUs (AMD EPYC).", "r²SCAN single point, 4 runs (19 atoms): from 8 s (54 k-points, light settings) to 25 s (3×3×3 k-mesh, spin-polarised) on 16 vCPUs, summing to 79 s.", "r²SCAN relaxation, 2 runs (19 atoms): 23 s (128 k-points, 3 steps) and 2.2 min (54 k-points, spin-polarised, 7 steps) on 16 vCPUs.", "r²SCAN single point with band energies (19 atoms, 81 k-points, bands at 70 k-points): 39 s on 16 vCPUs (AMD EPYC).", "r²SCAN single point with density of states (19 atoms, 28 k-points, 224-point k-mesh for the density of states): 19 s on 16 vCPUs (Intel Xeon).", "r²SCAN+SOC single point with density of states (19 atoms, 28 k-points, 224-point k-mesh for the density of states): 58 s on 16 vCPUs (AMD EPYC).", "Together these used 94 vCPU-minutes."]}}